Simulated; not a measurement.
{"material": "amorphous SiO₂/largely crystalline HfO₂ with an oxide layer of 50% Be and 50% Ce", "family": "dipole layers between amorphous silica and largely crystalline hafnia", "design": {"dopant": "Be", "codopant": "Ce", "share": 50}, "added_cations_1e14_per_cm2": {"Be": 3.63, "Ce": 3.63}, "method": "Learned potentials made this structure. NEP89 quenched the two films, and PET-MAD relaxed them, and then, with every mass set to 25 u, melted the middle of the stack at 5000 K, held it at 3200 K for 4.5 ps, cooled it to 1400 K in 9 ps and then to 100 K, and relaxed it. r²SCAN at 500 eV (PAW, Γ point, dipole correction) then relaxed it for up to 12 steps, towards 0.12 eV/Å. Atoms tagged 0 stayed where the potentials put them, and those tagged 2 moved as one body. The undoped stacks' and crystalline oxides' values were calculated beforehand in the DFT code, with the same PAW files. A threshold shift is the vacuum step of a blank, which is the same stack with a layer of HfO₂, less this stack's.", "check_against_measurements": "This method missed its check: for six elements, differences between mean shifts were 0.32 V off, where 0.25 was allowed and predicting no change gives 0.44. That supports a large change's direction, and not its size. The other quantities are unchecked. No measured shift was compared for Be. No measured shift was compared for Ce.", "limits": "There is no silicon channel, gate metal or fixed charge, and the layer was put at the interface by hand. The potentials have no explicit long-range electrostatics. PET-MAD's energies favour large dipoles more than r²SCAN's do, so it probably exaggerates differences between layers. The slab's free faces can set its gap. The melt's height is fixed by an assumed volume for each oxide, which the added thickness mostly repeats.", "note": "This is one small glass. Its step scatters from glass to glass by 0.6 to 1.2 V, depending on the layer, so only the mean of many is a prediction. A state's shares are as the DFT code divides it among the atoms, and another division would give other shares.", "zero_of_the_shifts": "The blank only adds HfO₂ to HfO₂, which should shift nothing, yet its vacuum step lies 0.26 ± 0.05 V from that of the stack with no layer, for an unknown cause. So the zero of these shifts is unsure by about that much, and those from the blank were mostly more negative than the measured ones.", "threshold_shift_of_all_cells_V": {"mean": -0.338, "standard_error": 0.061, "cells": 125, "mean_from_the_stack_with_no_layer": -0.088}, "r2SCAN": {"vacuum_step_hafnia_less_silica_eV": -1.726, "slab_gap_eV": 1.428, "highest_filled_state_shares": {"O": 0.94, "Si": 0.0, "Hf": 0.04, "Ce": 0.01, "Be": 0.0}, "lowest_empty_state_shares": {"O": 0.04, "Si": 0.0, "Hf": 0.0, "Ce": 0.96, "Be": 0.0}, "threshold_shift_V": 0.45, "largest_force_left_eV_per_angstrom": 0.116, "dopants": {"Be": {"effective_coordination_number": 3.18, "oxygen_bond_angstrom": 1.57, "share_of_its_oxygens_on_Si": 0.5, "share_of_its_oxygens_on_Hf": 0.33}, "Ce": {"effective_coordination_number": 4.62, "oxygen_bond_angstrom": 2.223, "share_of_its_oxygens_on_Si": 0.5, "share_of_its_oxygens_on_Hf": 0.39}}, "Si_O_Si_bridges": 41, "oxygens_on_one_Si": 14, "O_O_bonds": 0}, "structure_from_the_learned_potentials": {"cell_angstrom": [10.5, 10.5, 29.0], "elements": "O O O O O O Si O Si Si Si O O O O O Si Si Si O O O O O O Si Si Si O O O Si O O O O Si O O O O Si O O O O Si Si O O Si Si O O Si O O O O O Si Si Si Si O O O Si O O O Si O O Hf O O Hf Hf Hf O O O Hf O O O O Hf O O O Hf O O Hf O O O O Hf O Hf O O Hf O O O O O O Hf Hf Hf O Hf Hf O O O Hf Hf O Hf O O O Hf O Hf O O O O O O O O Hf Hf O O Hf O Ce O O O Ce O O O Ce Ce Be Be Be O O Be O O O", "tags": "01000110010010111010110110011101111010000110111101110000110000011010101022221112112112212212212122211122122221112211111112221112121121212122221111111111111111111111", "positions_angstrom": [[2.609, 7.785, 8.408], [8.974, 6.082, 11.661], [5.663, 5.964, 8.625], [4.306, 8.141, 6.46], [8.296, 1.01, 6.297], [6.976, 7.876, 12.367], [9.786, 0.363, 12.347], [8.242, 5.737, 7.62], [5.286, 4.387, 8.559], [7.772, 5.178, 15.162], [10.488, 8.053, 6.574], [6.395, 3.799, 7.55], [10.383, 2.862, 10.077], [2.153, 3.563, 5.84], [5.364, 3.779, 10.04], [1.686, 1.086, 9.5], [9.829, 5.886, 13.002], [8.825, 5.439, 6.134], [1.226, 7.304, 9.261], [3.838, 4.085, 7.897], [4.197, 1.39, 9.745], [0.14, 4.497, 12.987], [0.274, 1.742, 6.13], [6.31, 2.578, 12.143], [6.425, 10.478, 13.162], [6.728, 1.001, 6.627], [0.624, 3.317, 6.374], [6.513, 8.899, 13.568], [7.551, 7.051, 9.92], [10.077, 0.238, 10.78], [6.477, 1.127, 8.255], [5.468, 0.472, 9.331], [7.679, 6.187, 16.414], [6.426, 0.369, 10.652], [8.542, 3.76, 15.284], [6.797, 8.0, 7.644], [0.938, 4.027, 9.455], [1.538, 8.068, 6.056], [9.853, 0.628, 8.324], [2.889, 5.972, 6.385], [6.051, 10.086, 6.203], [3.58, 9.374, 14.35], [8.715, 6.094, 14.179], [4.785, 4.361, 5.48], [2.669, 1.883, 11.923], [2.38, 3.542, 10.087], [2.798, 1.948, 10.312], [0.072, 1.256, 9.634], [9.567, 6.902, 5.836], [0.98, 5.647, 9.539], [6.873, 1.069, 12.064], [7.456, 6.609, 11.467], [9.976, 4.324, 5.804], [4.895, 9.647, 8.525], [7.15, 6.618, 8.437], [6.222, 2.207, 5.643], [2.473, 6.294, 12.536], [1.206, 7.918, 10.719], [7.487, 4.775, 5.371], [0.604, 3.731, 7.929], [3.409, 4.463, 6.363], [5.507, 8.925, 7.206], [6.265, 3.812, 5.929], [5.639, 3.968, 11.634], [3.733, 10.292, 15.673], [0.049, 7.833, 8.226], [0.495, 1.181, 13.088], [2.859, 7.511, 6.825], [0.261, 7.191, 13.246], [9.984, 9.557, 6.225], [8.459, 1.315, 12.453], [9.77, 0.587, 6.718], [8.855, 3.538, 21.615], [1.862, 8.789, 21.622], [7.106, 10.203, 22.1], [3.606, 1.143, 23.629], [1.625, 9.487, 17.728], [4.131, 1.216, 17.039], [2.007, 3.222, 19.338], [5.357, 2.29, 23.203], [10.291, 0.22, 15.848], [3.537, 10.039, 20.071], [3.611, 8.834, 23.58], [4.749, 4.757, 15.933], [8.733, 9.793, 17.829], [1.859, 6.067, 21.812], [7.108, 6.394, 23.624], [0.205, 4.548, 19.916], [7.107, 4.953, 22.099], [1.858, 3.539, 21.618], [6.258, 4.855, 14.692], [5.36, 3.536, 21.616], [3.607, 10.202, 22.104], [0.301, 1.988, 19.52], [8.857, 8.787, 21.618], [9.07, 3.117, 19.454], [0.109, 6.394, 23.627], [5.356, 0.816, 21.815], [7.108, 1.144, 23.625], [2.651, 8.04, 14.702], [1.981, 8.765, 19.549], [1.837, 1.779, 17.467], [8.856, 2.291, 23.2], [3.609, 3.585, 23.574], [9.136, 6.916, 18.863], [1.86, 7.538, 23.204], [1.858, 0.817, 21.814], [0.107, 1.145, 23.627], [3.609, 6.392, 23.625], [5.389, 10.256, 17.981], [5.704, 4.598, 17.809], [3.725, 7.865, 18.8], [0.108, 10.204, 22.103], [3.608, 4.953, 22.098], [8.655, 8.724, 19.489], [2.82, 10.113, 13.175], [5.34, 3.539, 19.495], [7.324, 5.89, 18.334], [7.073, 4.778, 20.029], [3.59, 4.525, 19.992], [6.018, 1.832, 16.793], [5.358, 7.539, 23.2], [1.858, 2.29, 23.202], [0.107, 8.835, 23.578], [5.224, 8.975, 19.459], [0.384, 6.905, 16.403], [9.046, 1.837, 17.689], [8.857, 0.814, 21.812], [0.102, 5.716, 18.086], [5.356, 8.788, 21.616], [7.215, 0.838, 18.03], [7.127, 10.074, 19.957], [5.358, 6.065, 21.81], [1.686, 4.339, 17.649], [7.105, 8.836, 23.575], [1.215, 3.121, 15.154], [7.108, 3.587, 23.576], [1.381, 6.964, 18.951], [0.105, 3.586, 23.574], [0.107, 4.954, 22.1], [8.858, 7.539, 23.203], [8.858, 6.066, 21.812], [0.049, 9.738, 19.843], [0.212, 0.494, 17.902], [4.499, 6.603, 16.629], [2.635, 7.318, 16.857], [7.546, 8.729, 14.817], [7.104, 2.256, 19.441], [8.908, 4.498, 18.046], [9.634, 8.467, 15.019], [3.098, 5.422, 14.837], [4.968, 8.584, 13.956], [4.29, 4.106, 12.497], [2.298, 4.1, 13.081], [9.901, 2.198, 14.99], [2.057, 3.124, 16.51], [1.363, 7.298, 12.078], [2.882, 6.685, 13.949], [3.912, 2.214, 18.921], [6.752, 7.66, 19.106], [2.011, 0.785, 12.78], [6.505, 5.328, 11.757], [3.656, 3.042, 16.126], [9.565, 9.512, 13.168]]}, "structure_after_r2SCAN": {"cell_angstrom": [10.5, 10.5, 29.0], "elements": "O O O O O O Si O Si Si Si O O O O O Si Si Si O O O O O O Si Si Si O O O Si O O O O Si O O O O Si O O O O Si Si O O Si Si O O Si O O O O O Si Si Si Si O O O Si O O O Si O O Hf O O Hf Hf Hf O O O Hf O O O O Hf O O O Hf O O Hf O O O O Hf O Hf O O Hf O O O O O O Hf Hf Hf O Hf Hf O O O Hf Hf O Hf O O O Hf O Hf O O O O O O O O Hf Hf O O Hf O Ce O O O Ce O O O Ce Ce Be Be Be O O Be O O O", "tags": "01000110010010111010110110011101111010000110111101110000110000011010101022221112112112212212212122211122122221112211111112221112121121212122221111111111111111111111", "positions_angstrom": [[2.609, 7.785, 8.408], [9.041, 5.963, 11.595], [5.663, 5.964, 8.625], [4.306, 8.141, 6.46], [8.296, 1.01, 6.297], [7.093, 7.766, 12.364], [9.843, 0.217, 12.319], [8.242, 5.737, 7.62], [5.286, 4.387, 8.559], [7.914, 4.829, 15.105], [10.488, 8.053, 6.574], [6.395, 3.799, 7.55], [10.424, 2.8, 10.08], [2.153, 3.563, 5.84], [5.402, 3.744, 10.019], [1.733, 1.068, 9.375], [9.886, 5.711, 12.929], [8.825, 5.439, 6.134], [1.234, 7.28, 9.253], [3.838, 4.085, 7.897], [4.246, 1.384, 9.756], [0.227, 4.35, 12.843], [0.274, 1.742, 6.13], [6.405, 2.467, 12.079], [6.504, 10.368, 13.154], [6.728, 1.001, 6.627], [0.624, 3.317, 6.374], [6.581, 8.778, 13.536], [7.581, 7.009, 9.92], [10.262, 0.142, 10.776], [6.477, 1.127, 8.255], [5.489, 0.443, 9.324], [7.793, 5.783, 16.396], [6.442, 0.244, 10.632], [8.775, 3.459, 15.222], [6.797, 8.0, 7.644], [0.954, 3.992, 9.457], [1.538, 8.068, 6.056], [9.853, 0.628, 8.324], [2.889, 5.972, 6.385], [6.051, 10.086, 6.203], [3.616, 9.128, 14.267], [8.774, 5.823, 14.123], [4.785, 4.361, 5.48], [2.638, 1.704, 11.87], [2.392, 3.486, 10.116], [2.813, 1.881, 10.269], [0.126, 1.208, 9.614], [9.567, 6.902, 5.836], [1.005, 5.615, 9.534], [6.932, 0.946, 12.02], [7.524, 6.503, 11.441], [9.976, 4.324, 5.804], [4.895, 9.647, 8.525], [7.15, 6.618, 8.437], [6.222, 2.207, 5.643], [2.516, 6.121, 12.493], [1.248, 7.852, 10.734], [7.487, 4.775, 5.371], [0.604, 3.731, 7.929], [3.409, 4.463, 6.363], [5.507, 8.925, 7.206], [6.265, 3.812, 5.929], [5.716, 3.862, 11.606], [3.777, 10.02, 15.598], [0.049, 7.833, 8.226], [0.539, 0.977, 13.146], [2.859, 7.511, 6.825], [0.297, 7.026, 13.224], [9.984, 9.557, 6.225], [8.522, 1.165, 12.34], [9.77, 0.587, 6.718], [8.93, 3.018, 21.589], [1.937, 8.269, 21.596], [7.18, 9.682, 22.074], [3.68, 0.623, 23.603], [1.731, 9.062, 17.711], [4.278, 0.855, 16.974], [2.062, 2.808, 19.306], [5.432, 1.77, 23.177], [10.391, -0.274, 15.829], [3.62, 9.557, 20.049], [3.686, 8.314, 23.554], [4.869, 4.406, 15.868], [8.848, 9.345, 17.807], [1.934, 5.547, 21.786], [7.183, 5.873, 23.598], [0.288, 4.077, 19.879], [7.182, 4.432, 22.073], [1.933, 3.019, 21.592], [6.411, 4.438, 14.654], [5.435, 3.016, 21.59], [3.682, 9.682, 22.077], [0.379, 1.518, 19.511], [8.932, 8.267, 21.592], [9.142, 2.67, 19.416], [0.184, 5.873, 23.6], [5.431, 0.295, 21.788], [7.183, 0.624, 23.599], [2.756, 7.765, 14.657], [2.07, 8.288, 19.53], [1.8, 1.406, 17.334], [8.931, 1.77, 23.174], [3.684, 3.065, 23.548], [9.214, 6.456, 18.853], [1.934, 7.018, 23.178], [1.933, 0.297, 21.788], [0.182, 0.625, 23.601], [3.684, 5.871, 23.599], [5.454, 9.854, 17.964], [5.78, 4.158, 17.765], [3.808, 7.439, 18.728], [0.182, 9.684, 22.077], [3.683, 4.432, 22.072], [8.732, 8.259, 19.466], [2.816, 9.883, 13.126], [5.412, 3.087, 19.456], [7.404, 5.432, 18.305], [7.159, 4.286, 19.986], [3.666, 4.054, 19.964], [6.173, 1.367, 16.692], [5.433, 7.019, 23.174], [1.932, 1.77, 23.176], [0.182, 8.315, 23.552], [5.309, 8.53, 19.421], [0.508, 6.48, 16.391], [9.151, 1.393, 17.638], [8.932, 0.294, 21.786], [0.188, 5.304, 18.035], [5.431, 8.267, 21.589], [7.309, 0.372, 17.978], [7.205, 9.602, 19.921], [5.433, 5.544, 21.784], [1.769, 3.936, 17.618], [7.18, 8.316, 23.549], [1.377, 2.879, 15.07], [7.182, 3.066, 23.55], [1.492, 6.502, 18.918], [0.18, 3.066, 23.547], [0.182, 4.434, 22.074], [8.933, 7.019, 23.177], [8.933, 5.546, 21.786], [0.138, 9.268, 19.822], [0.313, 0.042, 17.941], [4.624, 6.223, 16.583], [2.722, 6.938, 16.788], [7.577, 8.579, 14.817], [7.17, 1.789, 19.368], [9.0, 4.047, 18.012], [9.678, 8.242, 14.962], [3.215, 5.136, 14.764], [5.032, 8.424, 13.847], [4.366, 3.933, 12.474], [2.342, 3.908, 12.994], [10.12, 1.85, 15.164], [2.177, 2.781, 16.468], [1.43, 7.159, 12.057], [2.994, 6.417, 13.899], [3.963, 1.781, 18.847], [6.833, 7.201, 19.074], [2.036, 0.585, 12.742], [6.581, 5.223, 11.764], [3.773, 2.705, 16.137], [9.567, 9.37, 13.139]]}, "run_times": ["melt and quench of 2 cells with the learned potential PET-MAD, 64 runs (164 atoms): 2,115 to 5,025 s each on 4 vCPUs (AMD EPYC, Intel Xeon).", "r²SCAN relaxation, 128 runs (164 atoms): 393 to 2,494 s each on 16 vCPUs (AMD EPYC, Intel Xeon).", "HSE06 single point, 4 runs (164 atoms): 397 to 763 s each on 16 vCPUs (AMD EPYC)."]}